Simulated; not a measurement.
{"formula": "C6H8ClN3O5", "space_group": "P-1", "property": "effective masses", "method": {"name": "r²SCAN+rVV10 without spin–orbit coupling or phonons, as the bare bands' conductivity masses, averaged over each edge's carriers at 300 K", "program": "The DFT code and BoltzTraP2 26.3.1"}, "notes": ["A carrier's mass is the harmonic mean over directions.", "The distance to the next band is the least at one k-point, among the states within 0.1 eV of the edge.", "A density-of-states mass gives the effective density of states at 300 K, and can lie under the conductivity mass where a band isn't parabolic.", "Values are capped at 50 mₑ. A heavier mass is only rough, and the interpolation's noise can make it far too light.", "Coordinates of k are in the reciprocal axes of the conventional cell.", "The remaining notes are on the crystal's structure and ground state.", "In a crystal of molecules, the gap in r²SCAN+rVV10 was typically 35 to 45% narrower than by G₀W₀ in our tests."], "structure": {"cell": {"a": 7.064, "b": 7.82, "c": 8.587, "alpha": 72.96, "beta": 77.11, "gamma": 86.51}, "sites": [["C", "2i", 0.1136, 0.4255, 0.2132], ["C", "2i", 0.1552, 0.5908, 0.0937], ["C", "2i", 0.1921, 0.2794, 0.163], ["C", "2i", 0.2705, 0.6085, 0.934], ["C", "2i", 0.306, 0.2966, 1.0011], ["C", "2i", 0.3484, 0.4602, 0.8828], ["H", "2i", 0.0109, 0.7966, 0.1969], ["H", "2i", 0.0263, 0.4152, 0.3365], ["H", "2i", 0.0439, 0.1551, 0.5652], ["H", "2i", 0.1666, 0.1469, 0.2499], ["H", "2i", 0.2481, 0.21, 0.5751], ["H", "2i", 0.3547, 0.8552, 0.7441], ["H", "2i", 0.3623, 0.1766, 0.9689], ["H", "2i", 0.4372, 0.4733, 0.7596], ["O", "2i", 0.1102, 0.2132, 0.6233], ["O", "2i", 0.1855, 0.8924, 0.5025], ["O", "2i", 0.3067, 0.6273, 0.436], ["O", "2i", 0.4438, 0.9081, 0.2678], ["O", "2i", 0.4971, 0.789, 0.5415], ["N", "2i", 0.1047, 0.7608, 0.0967], ["N", "2i", 0.1788, 0.8795, 0.9569], ["N", "2i", 0.2786, 0.7886, 0.8598], ["Cl", "2i", 0.3576, 0.8027, 0.435]], "relaxed_in": "r²SCAN+rVV10", "starting_structure": "a measured one from the Crystallography Open Database"}, "values": {"electron_mass_mₑ": 9.2, "electron_masses_by_direction_mₑ": {"at 13° from [110]": 5.4, "at 19° from [1−10]": 7.1, "normal to the ab plane": "over 50"}, "electron_density_of_states_mass_mₑ": 8.4, "effective_density_of_conduction_states_at_300_K_per_cm3": 6.2e+20, "conduction_bottom_at": "Γ", "distance_to_the_next_conduction_band_eV": 0.17, "hole_mass_mₑ": 13, "hole_masses_by_direction_mₑ": {"along a": 4.7, "at 4° from the normal to the ab plane": "over 50", "at 5° from b": "over 50"}, "hole_density_of_states_mass_mₑ": 10, "effective_density_of_valence_states_at_300_K_per_cm3": 8.2e+20, "valence_top_at": "zone-boundary point k = (0.5, 0.5, 0.5)", "distance_to_the_next_valence_band_eV": 0.08}, "ground_state": {"method": "r²SCAN+rVV10", "program": "dft", "energy_above_hull_meV_per_atom": 575, "magnetic_order": "none"}, "notes_on_the_results": {"notes": ["Electrons, whose edge lies at Γ: 5.38 mₑ at 13° from [110], 7.12 at 19° from [1−10] and 1000 normal to the ab plane, with a harmonic mean of 9.17. Their density-of-states mass, with all bands and valleys, is 8.45 mₑ. At the edge's own wavevector, the next band lies 0.40 eV higher. Among the states within 0.1 eV of the edge, that vertical distance falls to about 0.17 eV.", "Holes, whose edge lies at the zone-boundary point k = (0.5, 0.5, 0.5): 4.70 mₑ along a, 66 at 4° from the normal to the ab plane and 110 at 5° from b, with a harmonic mean of 12.7. Their density-of-states mass, with all bands and valleys, is 10.2 mₑ. At the edge's own wavevector, the next band lies 0.15 eV lower. Among the states within 0.1 eV of the edge, that vertical distance falls to about 0.08 eV.", "The remaining notes are on the crystal's structure and ground state.", "Its volume ends 10% smaller than in the measured structure from which it began. The calculation leaves out thermal and zero-point expansion."], "on_the_method": {"known_error": "We have no test on crystals of molecules or on bands as narrow as its electrons' and holes', whose masses depend strongly on the functional, and whose real carriers often hop as small polarons."}}, "run_times": {"this_property": ["r²SCAN+rVV10 single point with band energies, 4 runs (46 atoms, 24 k-points): from 13 s (bands at 74 k-points) to 56 s (bands at 320 k-points) on 16 vCPUs, summing to 2.2 min.", "BoltzTraP2, band interpolation and Boltzmann transport (46 atoms, 5 bands, 339 irreducible k-points): 3 s on 4 vCPUs (AMD EPYC).", "Together these used 35 vCPU-minutes."]}}